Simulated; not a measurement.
{"formula": "La2Mg4CoPd", "space_group": "Amm2", "property": "plasma frequency and Fermi velocity", "method": {"name": "r²SCAN", "program": "The DFT code and BoltzTraP2 26.3.1", "known_error": "In our tests on 28 metals, its plasma frequencies missed the measured ones by 13% in the median and were mostly too high, most of all in the magnets Fe and FeSn, at 1.7 and 2.6 times the measured."}, "notes": ["BoltzTraP2 interpolated the bands from 1328 irreducible k-points. The sums over the Fermi surface are at 300 K, without spin–orbit coupling. The plasma frequency is Drude's, unscreened. All electrons are taken to have one mean free path λ, which isn't calculated. Correlations that make electrons heavier are left out.", "These are the figures of the magnetic order that is given, and can change much with that order.", "The remaining notes are on the crystal's structure and ground state.", "r²SCAN puts the magnetic metals Cr, Fe and Co too low in energy beside many of their compounds, so one that has been made can seem unstable, most of all where that element is among its competing phases.", "r²SCAN can give a metal moments that are too large, or that the real one lacks, and can choose the wrong order."], "values": {"plasma_frequency_eV": 2.59, "rms_fermi_velocity_1e5_m_per_s": 3.45, "resistivity_times_mean_free_path_1e-16_ohm_m2": 28.3, "lowest_plasma_frequency_eV": 1.76, "highest_plasma_frequency_eV": 3.31, "resistivity_times_mean_free_path_along_best_axis_1e-16_ohm_m2": 19.1, "resistivity_times_mean_free_path_along_worst_axis_1e-16_ohm_m2": 48.1, "spin_polarisation_of_current_percent": 29}, "structure": {"cell": {"a": 8.497, "b": 4.268, "c": 10.397}, "sites": [["La", "2a", 0, 0, 0], ["La", "2b", 0.5, 0, 0.1159], ["Mg", "4c", 0.1945, 0, 0.7135], ["Mg", "4c", 0.3041, 0, 0.4025], ["Co", "2a", 0, 0, 0.2841], ["Pd", "2b", 0.5, 0, 0.832]], "relaxed_in": "r²SCAN", "starting_structure": "a calculated one from the Open Quantum Materials Database"}, "ground_state": {"method": "r²SCAN", "program": "dft", "energy_above_hull_meV_per_atom": 58, "magnetic_order": "ferromagnetic"}, "notes_on_the_results": {"notes": ["The plasma frequency is 3.31 eV along b, 2.48 along a and 1.76 along c, with a root mean square of 2.59.", "The resistivity times λ is 19.1 × 10⁻¹⁶ Ω m² along b, 30.4 along a and 48.1 along c, with a harmonic mean of 28.3.", "The mean plasma frequency is 2.08 eV for the majority spin and 1.54 eV for the minority spin, which add in squares. In these sums the two spins have 0.22 and 0.29 states per eV and atom, with root-mean-square velocities of 4.21 and 2.72 × 10⁵ m/s. With one relaxation time, the current's spin polarisation is 29%, in favour of the majority spin."]}, "run_times": {"this_property": ["r²SCAN single point with band energies, 8 runs (8 atoms, 600 k-points, spin-polarised): from 39 s (bands at 88 k-points) to 80 s (bands at 320 k-points) on 16 vCPUs (AMD EPYC), summing to 7.8 min.", "BoltzTraP2, band interpolation and Boltzmann transport, 4 runs (8 atoms, 12 bands): from 4 s (88 irreducible k-points) to 13 s (1,328 irreducible k-points) on 4 vCPUs (AMD EPYC), summing to 27 s.", "Together these used 2.1 vCPU-hours."]}}